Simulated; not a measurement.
{"formula": "Y2ZnS4", "space_group": "Pnma", "property": "point defect", "of": {"defect": "N on S's site", "site": ["S", "4c", 0.4096, 0.25, 0.2738]}, "method": {"name": "r²SCAN supercell at one k-point, searched from several starting structures in PBEsol, corrected for its size, and set against HSE06's band edges", "program": "VASP 6.6.1, with our DFT code for the band edges and the permittivity, and pydefect 0.10.1 for the correction", "known_error": "Twenty-four acceptors' levels were 0.26 eV from measured ones on average, and mostly too deep, and localised holes were up to 0.8 eV too deep; formation energies were 0.5 eV off for Schottky and Frenkel pairs, nearly all in halides, and a like calculation of neutral oxygen vacancies was 0.8 eV off."}, "notes": ["The remaining notes are on the crystal's structure and ground state.", "The gap in r²SCAN is typically 20 to 30% too narrow, by our tests."], "caution": "Some of these results are doubtful; see the notes after them.", "structure": {"cell": {"a": 13.518, "b": 7.892, "c": 6.306}, "sites": [["Y", "4a", 0, 0, 0], ["Y", "4c", 0.2336, 0.25, 0.4947], ["Zn", "4c", 0.4081, 0.25, 0.912], ["S", "4c", 0.0687, 0.25, 0.7414], ["S", "4c", 0.4096, 0.25, 0.2738], ["S", "8d", 0.1679, 0.5158, 0.2463]], "relaxed_in": "r²SCAN", "starting_structure": "a calculated one from the Materials Project"}, "values": {"host_band_gap_eV": 3.38, "stable_charges": null, "transition_levels": [{"charges": "+2/+1", "above_valence_band_eV": null, "below_conduction_band_eV": null}, {"charges": "+1/0", "above_valence_band_eV": null, "below_conduction_band_eV": null}, {"charges": "0/-1", "above_valence_band_eV": 0.38, "below_conduction_band_eV": 3.0, "kind": "hole localised at the defect"}], "formation_energy_with_fermi_level_at_valence_band_top_eV": {"+2": 1.66, "+1": null, "0": 2.4, "-1": 2.78}, "formation_energy_with_fermi_level_in_mid_gap_eV": 1.09, "growth_for_these_energies": {"favours_the_defect": "most", "chemical_potentials_from_elements_at_0_K_eV": {"N": -1.03, "S": -1.96}, "in_equilibrium_with": ["the phases into which the crystal would decompose, in its place", "N₂ gas at 1000 K and 1 bar", "elemental Zn", "solid ZnS from the Materials Project"]}, "unpaired_electrons": {"+2": 1, "+1": 0, "0": 1, "-1": 0}, "capture_of_a_carrier": {"charge_before": 0, "captures": "electron", "zero_phonon_line_eV": 3.0, "relaxation_energy_eV": 0.61, "mean_phonon_energy_meV": 33, "huang_rhys_factor": 18.6, "classical_barrier_to_nonradiative_capture_eV": 2.38, "emission_peak_if_radiative_eV": 2.4, "emission_width_at_300_K_eV": 0.44}}, "ground_state": {"method": "r²SCAN", "program": "our DFT code", "energy_above_hull_meV_per_atom": 17, "magnetic_order": "none"}, "notes_on_the_results": {"notes": ["Charges from +3 to −1 were calculated, in a supercell of 56 atoms whose images lie 10.1 Å apart. There, at one mean-value k-point, away from Γ, VASP relaxed 20 defect structures with PBEsol, and then, with r²SCAN, the best at each charge that the defect held. A relaxation stops, often at its first step in the second functional, once it is predicted to gain under 4 meV more in the first or 8 meV in the second, and that gain is counted. One that runs out of steps may have up to 50 meV left. The size correction (after Kumagai and Oba) uses a static permittivity of 11.8 to 14.0 by axis. Of three sites it is on the one that is lowest at a charge of −1, by 0.02 and 0.33 eV in PBEsol. Its other charges were started only there, and on another site its levels may differ.", "Aligned by the mean electrostatic potential, HSE06's valence-band top lies 0.39 eV below r²SCAN's, and its conduction-band bottom 0.21 eV above r²SCAN's, whose gap is 2.78 eV with the supercell's settings. Unless it is said below, a deep level stays put while those edges move, so its depth changes by that edge's shift.", "At the level (0/−1) the hole is localised on a single N (one with 3 Y and 1 Zn neighbours). Its energy is taken from the orbital that it empties, in the distorted cell with that orbital filled, since r²SCAN would spread it out, and moves with the valence-band top from r²SCAN to HSE06.", "At a charge of −1, it has 1 Zn at 1.99 Å and 3 Y at 2.28 Å, where S had 1 Zn at 2.28 Å and 3 Y at 2.72 to 2.76 Å, and lies 0.3 Å off the site. At a charge of +2, with one unpaired electron and 64% of the atoms' spin on one N, it has 1 S at 1.68 Å and 2 Y at 2.27 Å, where S had 1 Zn at 2.28 Å and 3 Y at 2.72 to 2.76 Å (of which 1 Y is now 3.77 Å away and 1 Zn is now 4.34 Å away), and lies 2.0 Å off the site. At a charge of 0 the defect has the localised hole. 50% of its orbital is on one N, with 21% in all on two Y nearby. The N's bond to Zn, of 1.99 Å, hardly changes, and its 3 bonds to Y, of 2.28 Å, lengthen by between 0.12 and 0.20 Å.", "At a charge of +1 it or the atoms near it can rearrange, but the best such structure that was found misses being stable by 0.33 eV where it comes nearest: it has 1 S at 1.80 Å and 3 Y at 2.29 to 2.46 Å, where S had 1 Zn at 2.28 Å and 3 Y at 2.72 to 2.76 Å (of which 1 Zn is now 3.91 Å away), and lies 1.3 Å off the site.", "These energies put the crystal 17 meV per atom above its competing phases of other formulas, which is within the functional's error, so it is taken as level with them, which narrows the chemical potentials' range or fixes them.", "At a charge of 0 the defect can capture an electron from the conduction-band bottom, which frees 3.00 eV. The atoms then move, by 2.4 amu^½ Å in mass-weighted distance, and give 0.61 eV to phonons, so the emission peaks at 2.40 eV. Of that relaxation, 0.19 eV is the correction for the cell's size, mostly for the ions' polarisation beyond it. The motion and its forces are only those within the cell. By the forces that set off that motion, the phonons' mean energy is 33 meV, and so the Huang–Rhys factor is 19. That makes the band 0.33 eV wide at half its height in the cold, and 0.44 eV at 300 K. The two states' parabolas cross 2.4 eV up, which is the classical barrier to capture without light. Any error in HSE06's gap passes into these energies. Stiff modes rule the phonons' mean energy, so the Huang–Rhys factor is a lower bound. In our tests in GaN, this method's emission peaks were 0.15 to 0.9 eV too low.", "The closed shell at a charge of +1 came out unstable beside a stable open one, from whose structure it wasn't started. So a lower form or spin of it may have been missed, and its energy and levels aren't settled.", "These numbers aren't settled, and are only for information. The charges that came out stable are +2, 0 and −1. With the Fermi level at the valence-band top, the formation energy came out at 2.37 eV at a charge of +1. Counted from the valence-band top, the runs put the level (+2/0) at 0.37 eV.", "N₂ is taken as no richer than at 1000 K and 1 bar, and all else is at 0 K. With the Fermi level less than 0.60 eV below the conduction-band bottom its energy is below zero, so it would form until it had pushed the Fermi level back.", "At a charge of +2 it has moved so far that it is really an interstitial beside a vacancy. Only the nearest neighbours are listed, so longer bonds may be left out. HSE06 often makes so wide a gap too narrow, by a few tenths of an eV or, in the widest, by over 2 eV, so levels may lie further from one edge or both than is given, and one just inside the true gap may be missed. The edges' error also passes into the formation energies of charged states, and of those with a shallow or localised carrier.", "The remaining notes are on the crystal's structure and ground state.", "Learned potentials relaxed some other structures of this formula and put them higher, and DFT didn't calculate them, so one may still be lower."]}, "run_times": {"this_property": ["Our DFT code, r²SCAN single point (28 atoms, 18 k-points): 12 s on 4 vCPUs (AMD EPYC 9R45).", "Our DFT code, HSE06 single point (28 atoms, 18 k-points): 1.9 min on 32 vCPUs (AMD EPYC).", "Our DFT code, r²SCAN single point with band energies (28 atoms, 32 k-points, bands at 4 k-points): 35 s on 4 vCPUs (Intel Xeon 6975P-C).", "Our DFT code, r²SCAN DFPT Γ-point phonons, permittivity and Born charges with their ground state (28 atoms, 24 k-points, further k-points of its own for the field's response): 6.5 min on 16 vCPUs (AMD EPYC).", "pydefect, finite-size charge corrections, 30 runs: 2 to 3 s each on 4 vCPUs, summing to 68 s.", "Its runs, timed or not, include those on the perfect crystal, and any on an element, but not those behind its hull of competing phases."]}}